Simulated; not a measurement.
{"guest": "O", "face": "IrAl(110)", "about": "O in place of Ir, from the face inwards. That bears on whether it gathers at the face of a growing film of IrAl, or is buried in it. The face was cut from the crystal with a = 3.01 Å, with Al and Ir outermost.", "method": "Plane-wave PAW DFT in VASP 6.6.1, with its usual datasets at 450 eV. rev-vdW-DF2 made the structures, from the proposals of the learned potential PET-MAD. RPBE, BEEF-vdW and r²SCAN+rVV10 are single points on those, with all lengths scaled to each one's own lattice. The face is an ideal one, in a small cell with no other defect, and energies are electronic unless they say otherwise. The slab is Al24Ir24, 10.8 Å thick with its lowest 16 atoms held, in a cell of 0.51 nm² by 24.1 Å. Its k-mesh is 3×3 for structures and 5×5 for energies, which are extrapolated from a Gaussian smearing of 0.2 eV, and have a dipole correction. The slab's runs have no spin, and each state was tested for a magnet from one start in rev-vdW-DF2. Against rev-vdW-DF2's, lengths are +0.8% in RPBE, +0.5% in BEEF-vdW, -0.5% in r²SCAN+rVV10. The guest is counted from H2O less H2, in the gas, and the atom that it replaces from solid Ir, which needn't be in equilibrium with this compound.", "search": "One Ir atom was replaced in each of 3 of its planes. At each site, PET-MAD relaxed 32 starts up to 1.5 Å off the site, and DFT the lowest one or two that stayed within 2.4 Å of it and left the other atoms on theirs. Any structure in which whole planes of the film had slid was set aside, even if lower, since these values are for the unfaulted film. The guest may be lower between the atoms, on top of the face, or where a neighbour has filled the site, none of which is sought here, and nor is any barrier.", "known_errors": ["Our check against measurements, mostly quoted ones, had only lone atoms in pure metals, with no halogen and only two on a lattice site. It added the interstitials' zero-point energies. For the deepest H's energy against the enthalpy of solution in the bulk, in 14 cases (H), rev-vdW-DF2 was off by a mean 0.11 eV (24% of their mean size), and by 21% in the changes between them, which met our mark. The first figure is 42% in RPBE, 52% in BEEF-vdW and 23% in r²SCAN+rVV10. For the face's state against the deepest, beside the enthalpy of segregation, in 15 cases (C, S, Si and H), rev-vdW-DF2 was off by a mean 0.29 eV (23% of their mean size), and by 56% in the changes between them, which missed our mark. The first figure is 25% in RPBE, 25% in BEEF-vdW and 30% in r²SCAN+rVV10. Those on a lattice site were off by 0.70 eV (50%) and 0.75 eV (79%), against measurements that we had marked beforehand as weak.", "In random samples, the differences between a case's states and tops moved by a mean 0.01 eV (1% of their mean size) and at most 0.10 eV, in 174 cases, with two more k-points each way in rev-vdW-DF2. Lone atoms' formation energies then moved by a mean 0.01 eV (1% of their mean size) and at most 0.14 eV, in 171 cases. The Bader charges' grid wasn't tested.", "Our DFT code, a second code with its own datasets, differed on the energies between states and tops by a mean 0.02 eV (1% of their mean size) and at most 0.14 eV, in 122 cases, and in r²SCAN+rVV10 by a mean 0.02 eV (1% of their mean size) and at most 0.15 eV, in 122 cases. It didn't repeat the formation energies.", "On lattice sites, a larger slab moved those differences in rev-vdW-DF2 by a mean 0.11 eV (13% of their mean size) and at most 0.53 eV, in 18 cases, and the formation energies by a mean 0.09 eV (5% of their mean size) and at most 0.59 eV, in 20 cases.", "Between the atoms, a larger slab moved those differences in rev-vdW-DF2 by a mean 0.08 eV (4% of their mean size) and at most 0.37 eV, in 9 cases, and the formation energies by a mean 0.05 eV (4% of their mean size) and at most 0.20 eV, in 9 cases.", "With three times the starts, on the same potential, 1 of 119 states and 1 of 15 tops were new or over 0.05 eV lower."], "sites": [{"site_under_the_outermost_atoms_Å": 0.3, "the_guest_lies": "beside or over the vacancy, rather than in it", "formation_energy_eV": {"rev-vdW-DF2": 1.22, "RPBE": 1.6, "BEEF-vdW": 1.44, "r²SCAN+rVV10": 1.48, "range": "0.38 eV, 26% of their mean size", "signs": "agree"}, "energy_over_that_at_4.4_Å_eV": {"rev-vdW-DF2": -1.0, "RPBE": -1.18, "BEEF-vdW": -1.13, "r²SCAN+rVV10": -1.1, "range": "0.18 eV, 16% of their mean size", "signs": "agree"}, "in_rev-vdW-DF2": {"move_off_the_site_Å": 2.25, "height_over_the_clean_face's_outermost_atoms_Å": 0.99, "nearest_neighbours_Å": {"Al": [1.75], "Ir": [2.0]}, "bader_charge_e": -1.18, "largest_move_of_a_film_atom_Å": 0.18, "it_and_its_neighbours_Å": "O 0.00 0.00 0.99; Al 0.63 1.35 0.06; Ir 0.48 -1.52 -0.21"}}, {"site_under_the_outermost_atoms_Å": 2.3, "the_guest_lies": "beside or over the vacancy, rather than in it", "formation_energy_eV": {"rev-vdW-DF2": 1.93, "RPBE": 2.46, "BEEF-vdW": 2.24, "r²SCAN+rVV10": 2.23, "range": "0.53 eV, 24% of their mean size", "signs": "agree"}, "energy_over_that_at_4.4_Å_eV": {"rev-vdW-DF2": -0.3, "RPBE": -0.32, "BEEF-vdW": -0.33, "r²SCAN+rVV10": -0.34, "range": "0.04 eV, 12% of their mean size", "signs": "agree"}, "in_rev-vdW-DF2": {"move_off_the_site_Å": 1.16, "height_over_the_clean_face's_outermost_atoms_Å": -2.24, "nearest_neighbours_Å": {"Al": [2.02, 2.02, 2.03, 2.08], "Ir": [2.14]}, "bader_charge_e": -1.55, "largest_move_of_a_film_atom_Å": 0.28, "it_and_its_neighbours_Å": "O 0.00 0.00 -2.24; Al 0.20 -0.14 -4.24; Al 1.37 1.49 -2.26; Al -0.95 -1.79 -2.26; Al 0.17 -0.12 -0.17; Ir 1.74 -1.23 -2.34"}}, {"site_under_the_outermost_atoms_Å": 4.4, "the_guest_lies": "beside or over the vacancy, rather than in it", "formation_energy_eV": {"rev-vdW-DF2": 2.23, "RPBE": 2.78, "BEEF-vdW": 2.57, "r²SCAN+rVV10": 2.57, "range": "0.55 eV, 22% of their mean size", "signs": "agree"}, "in_rev-vdW-DF2": {"move_off_the_site_Å": 1.16, "height_over_the_clean_face's_outermost_atoms_Å": -4.4, "nearest_neighbours_Å": {"Al": [2.02, 2.03, 2.03, 2.03], "Ir": [2.13]}, "bader_charge_e": -1.57, "largest_move_of_a_film_atom_Å": 0.29, "it_and_its_neighbours_Å": "O 0.00 0.00 -4.40; Al 0.20 -0.14 -6.41; Al 0.22 -0.16 -2.40; Al 1.37 1.50 -4.41; Al -0.96 -1.79 -4.41; Ir 1.74 -1.23 -4.43"}}], "doubts": ["Some of these results are doubtful; see the notes after them."], "notes_on_the_results": {"doubts": ["The state at 0.3 Å isn't the lowest that was found. A structure with the guest over 2.4 Å from the site lies 0.91 eV lower, in rev-vdW-DF2 on the structures' mesh, and such structures weren't sought for themselves.", "The state at 2.3 Å isn't the lowest that was found. A structure with the guest over 2.4 Å from the site lies 1.02 eV lower, in rev-vdW-DF2 on the structures' mesh, and such structures weren't sought for themselves."]}, "run_times": ["rev-vdW-DF2 single points on a crystal at several volumes in VASP, 2 runs (1 to 2 atoms): 359 to 395 s each on 16 vCPUs (AMD EPYC).", "RPBE single points on a crystal at several volumes in VASP, 2 runs (1 to 2 atoms): 24 to 35 s each on 16 vCPUs (AMD EPYC).", "BEEF-vdW single points on a crystal at several volumes in VASP, 2 runs (1 to 2 atoms): 226 to 438 s each on 16 vCPUs (AMD EPYC, Intel Xeon).", "r²SCAN+rVV10 single points on a crystal at several volumes in VASP, 2 runs (1 to 2 atoms): 80 to 107 s each on 16 vCPUs (AMD EPYC).", "a search with the learned potential PET-MAD, 4 runs (48 atoms): 29 to 71 s each on 16 vCPUs (AMD EPYC, Intel Xeon).", "rev-vdW-DF2 relaxation of a slab in VASP, with the learned potential PET-MAD choosing the steps, 10 runs (48 atoms): 222 to 588 s each on 16 vCPUs (AMD EPYC, Intel Xeon).", "rev-vdW-DF2 single point on a slab in VASP, with Bader's charges by critic2, 7 runs (48 atoms): 260 to 481 s each on 16 vCPUs (AMD EPYC).", "RPBE, BEEF-vdW and r²SCAN+rVV10 single points on a slab in VASP, 4 runs (48 atoms): 1,040 to 1,588 s each on 16 vCPUs (AMD EPYC, Intel Xeon).", "rev-vdW-DF2 test for spin in VASP, 4 runs (48 atoms): 562 to 866 s each on 16 vCPUs (AMD EPYC, Intel Xeon).", "rev-vdW-DF2 relaxation of a molecule, and its single points in four functionals, in VASP, 2 runs (2 to 3 atoms): 132 to 209 s each on 16 vCPUs (AMD EPYC)."]}